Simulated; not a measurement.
{"formula": "C11H10N2O5", "space_group": "P-1", "property": "orbital make-up of the electronic states", "method": {"name": "r²SCAN+rVV10, with Löwdin's projections of the states", "program": "our DFT code", "known_error": "In our tests on 61 crystals, our DFT code and VASP agreed within 0.05 eV on a centre and 1 point on a share nine times in ten, but another choice of orbitals often changes a share by 10 to 60% of itself, and typically moves a centre by 0.1 eV, or by 0.3 for an early metal's d and 0.7 for a metal's p."}, "notes": ["Our DFT code projects the states on free atoms' orbitals, made orthogonal by Löwdin's method, and our own script averages over energy, so counts and shares are approximate.", "A shell's centre is the mean energy of the middle 80% of its filled states, over all its element's atoms, and its marks are the means around their 10% and 90% points. Its count includes its share of the bonds, so a formally empty shell has one too.", "Energies are from the valence-band top, and states are counted down to −12 eV. A shell may have gaps between its marks, so its centre is a mean and needn't be a level. Weight in a distant band can pull a mark far out, and the centre too.", "The shares of the highest filled and the lowest empty state are means over any states that are degenerate with them. Those within 0.3 eV can differ, since a flatter band nearby can outweigh that state.", "The rest of the states lies in shells that aren't named, such as most elements' outer s, or in no orbital, as between the atoms.", "The remaining notes are on the crystal's structure and ground state.", "In a crystal of molecules, the gap in r²SCAN+rVV10 was typically 35 to 45% narrower than by G₀W₀ in our tests."], "caution": "Some of these results are doubtful; see the notes after them.", "structure": {"cell": {"a": 7.165, "b": 7.386, "c": 10.657, "alpha": 88.35, "beta": 73.03, "gamma": 74.08}, "sites": [["C", "2i", 0.01, 0.133, 0.3374], ["C", "2i", 0.0078, 0.3521, 0.6501], ["C", "2i", 0.0726, 0.2032, 0.4322], ["C", "2i", 0.0724, 0.5211, 0.1346], ["C", "2i", 0.0707, 0.7036, 0.4532], ["C", "2i", 0.1966, 0.8429, 0.6402], ["C", "2i", 0.2782, 0.6746, 0.4349], ["C", "2i", 0.3424, 0.7462, 0.5288], ["C", "2i", 0.354, 0.2075, 0.0335], ["C", "2i", 0.3657, 0.4459, 0.9226], ["C", "2i", 0.4984, 0.2419, 0.9012], ["H", "2i", 0.0099, 0.6533, 0.0937], ["H", "2i", 0.0441, 0.5518, 0.8268], ["H", "2i", 0.118, 0.0565, 0.2492], ["H", "2i", 0.2326, 0.1828, 0.4195], ["H", "2i", 0.2636, 0.1132, 0.0256], ["H", "2i", 0.3891, 0.5978, 0.3472], ["H", "2i", 0.3463, 0.7733, 0.0982], ["H", "2i", 0.4233, 0.1733, 0.1128], ["H", "2i", 0.502, 0.7299, 0.5141], ["H", "2i", 0.4953, 0.1671, 0.8156], ["O", "2i", 0.1412, 0.5662, 0.2427], ["O", "2i", 0.1318, 0.006, 0.8371], ["O", "2i", 0.1871, 0.3215, 0.6401], ["O", "2i", 0.3589, 0.5899, 0.8644], ["O", "2i", 0.4411, 0.9228, 0.7096], ["N", "2i", 0.2411, 0.4078, 0.0389], ["N", "2i", 0.2612, 0.9292, 0.7362]], "relaxed_in": "r²SCAN+rVV10", "starting_structure": "a measured one from the Crystallography Open Database"}, "values": {"filled_shells": {"C 2p": {"electrons_per_atom": 2.6, "centre_eV": -4.61, "lower_mark_eV": -8.9, "upper_mark_eV": -1.0}, "H 1s": {"electrons_per_atom": 0.7, "centre_eV": -5.38, "lower_mark_eV": -10.2, "upper_mark_eV": -2.3}, "O 2p": {"electrons_per_atom": 4.5, "centre_eV": -3.2, "lower_mark_eV": -7.7, "upper_mark_eV": -0.5}, "N 2p": {"electrons_per_atom": 2.7, "centre_eV": -5.56, "lower_mark_eV": -9.7, "upper_mark_eV": -0.1}}, "shares_within_0.3_eV_of_the_valence_band_top_percent": {"O 2p": 55, "N 2p": 24, "C 2p": 13, "H 1s": 5, "the rest": 4}, "shares_within_0.3_eV_of_the_conduction_band_bottom_percent": {"O 2p": 40, "C 2p": 36, "N 2p": 20, "the rest": 3}, "shares_of_the_highest_filled_state_percent": {"N 2p": 44, "O 2p": 38, "H 1s": 8, "C 2p": 8, "the rest": 2}, "shares_of_the_lowest_empty_state_percent": {"C 2p": 40, "O 2p": 38, "N 2p": 18, "H 1s": 1, "the rest": 3}}, "ground_state": {"method": "r²SCAN+rVV10", "program": "our DFT code", "energy_above_hull_meV_per_atom": 362, "magnetic_order": "none"}, "notes_on_the_results": {"notes": ["What a shell has below the lowest energy that is counted, as in the 2s bands of N, O and F, is left out, so its count can be short. That limit may run through a band here, so the marks and centres of H 1s may depend on it.", "The remaining notes are on the crystal's structure and ground state.", "Its volume ends 6% smaller than in the measured structure from which it began. The calculation leaves out thermal and zero-point expansion."]}, "run_times": {"this_property": ["Our DFT code, r²SCAN+rVV10 single point with density of states (56 atoms, 48 k-points, 432-point k-mesh for the density of states): 2.8 min on 16 vCPUs (Intel Xeon)."]}}